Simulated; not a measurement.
{"formula": "La6RuRhPt2", "space_group": "R3", "property": "Bader charges", "method": {"name": "r²SCAN, with Bader's analysis of the density", "program": "our DFT code", "known_error": "In our tests on over 100 crystals, our DFT code's and VASP's mean charges of an element differed by 0.01 e in the median, and by about 0.3 e at most, in perchlorates, where our DFT code's match a calculation with all the electrons."}, "notes": ["A Bader charge is not an oxidation state: in a salt it's usually smaller, and in an alloy it also counts how the atoms share the space.", "Our own script averages the atoms' charges, and gives any maximum of the density on a bond between two like atoms of a non-metal or metalloid to those atoms.", "Electrons between the atoms, as in an electride, count as an atom's unless the density has a maximum there.", "The values leave out spin–orbit coupling."], "values": {"mean_charges_e": {"La": 1.2, "Ru": -1.81, "Rh": -1.72, "Pt": -1.84}, "mean_basin_volumes_Å3": {"La": 28.2, "Ru": 32.7, "Rh": 32.7, "Pt": 34.8}}, "structure": {"cell": {"a": 7.253, "c": 20.04}, "sites": [["La", "9b", -0.0046, 0.3204, 0], ["La", "9b", 0.01, 0.6756, 0.1648], ["Ru", "3a", 0, 0, 0.0822], ["Rh", "3a", 0, 0, 0.5846], ["Pt", "3a", 0, 0, 0.2504], ["Pt", "3a", 0, 0, 0.75]], "relaxed_in": "r²SCAN", "starting_structure": "a calculated one from the Alexandria database"}, "ground_state": {"method": "r²SCAN", "program": "our DFT code", "energy_above_hull_meV_per_atom": 56, "magnetic_order": "none"}, "run_times": {"this_property": ["Our DFT code, r²SCAN single point with Bader charges (10 atoms, 7×7×7 k-mesh): 20 s on 16 vCPUs (AMD EPYC)."]}}